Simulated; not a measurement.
{"formula": "VNi9Cu2", "space_group": "P4/mmm", "property": "magnetocrystalline anisotropy and orbital moments", "method": {"name": "r²SCAN with spin–orbit coupling, in the projected form, by second variation, summed by tetrahedra, without the spins' canting", "program": "dft", "known_error": "On 20 ferromagnetic metals in our tests, given their measured structures and orders, it had the measured easy direction for 16 and the anisotropy constant within a factor of two for 10, but another order can reverse its sign. r²SCAN has no unique form for spins that can tilt. On 60 random magnets with small cells, in the DFT code but with smearing, older PAW data and coarser k-meshes, the spin–orbit part in its multicollinear form, which we trust less, differed from the projected form's by a median of 21%, and had the other sign for 6."}, "notes": ["These values belong to the calculated collinear order, which may well not be the real one, and another order would have others.", "The anisotropy is for 0 K, and includes the dipolar energy. We haven't tested the orbital moments against measurements.", "An element's sites are numbered as they come in the structure.", "The remaining notes are on the crystal's structure and ground state.", "r²SCAN can give a metal moments that are too large, or that the real one lacks, and can choose the wrong order."], "caution": "Some of these results are doubtful; see the notes after them.", "structure": {"cell": {"a": 3.507, "c": 10.489}, "sites": [["V", "1a", 0, 0, 0], ["Ni", "1c", 0.5, 0.5, 0], ["Ni", "2e", 0, 0.5, 0.5], ["Ni", "2h", 0.5, 0.5, 0.333], ["Ni", "4i", 0, 0.5, 0.1649], ["Cu", "2g", 0, 0, 0.3345]], "relaxed_in": "r²SCAN", "starting_structure": "a calculated one from the Alexandria database"}, "values": {"anisotropy_constant_MJ_per_m3": 0.05, "anisotropy_energy_meV_per_magnetic_atom": 0.01, "easy_axis": "c", "direction_is_clear_of_the_k_point_error": false, "spin_magnetisation_T": 0.31, "orbital_moments_μB": {"spins along c": {"V": -0.004, "Ni1": 0.007, "Ni2": 0.05, "Ni3": 0.048, "Ni4": 0.018, "Cu": 0.004}, "spins along a": {"V": -0.003, "Ni1": 0.006, "Ni2": 0.055, "Ni3": 0.048, "Ni4": 0.02, "Cu": 0.004}}}, "ground_state": {"method": "r²SCAN", "program": "dft", "energy_above_hull_meV_per_atom": 30, "magnetic_order": "ferromagnetic", "kind_of_order_is_decided_in_this_method": false}, "notes_on_the_results": {"notes": ["Spin–orbit coupling is added to the collinear state by second variation. In r²SCAN the spin moments within atomic spheres are V −0.22, Ni1 0.14, Ni2 0.69, Ni3 0.62, Ni4 0.30, Cu 0.05 μB. The magnetic atoms are taken to be those of Ni2 and Ni3.", "The easy axis comes out as c. Spins at right angles to it, along a, cost 0.0101 meV per magnetic atom more, so K = 0.050 MJ/m³, to within about 0.041 from the k-points and how they are summed. K is too near its error, so which direction is easier isn't settled.", "In meV per magnetic atom, the energy along a less that along c is made of +0.0009 from spin–orbit coupling in second variation with smearing, +0.0116 from removing the smearing and −0.0023 from the dipolar fields between the atoms (without a sample's shape). Half the change in each element's spin–orbit energy is V +0.0027, Ni −0.0058, Cu +0.0044. That splits what two elements cause together equally between them, and would add up to the first part if second order were exact. The shares leave out what removing the smearing adds, so they are at best a rough guide to which element causes the anisotropy.", "Orbital moments are means over a site's atoms, projected on orthogonalised (Löwdin) atomic orbitals, in second variation, and positive where parallel to the atom's spin.", "The anisotropy field 2|K|/M would be 0.40 T and the hardness 0.80, but no field, magnetic hardness or energy product is given as a value, since K's sign isn't settled.", "The elements' parts nearly cancel, so second variation may be far off a self-consistent result.", "The dipolar part is summed over the spin density of the run without spin–orbit coupling. It leaves out each atom's field on itself, taking an atom to be all the points that lie nearest to it.", "In its projected form, r²SCAN sees the spin density only along the direction that is being tested, so a tilt of the spins away from that direction has no exchange field. Symmetry lets the spins cant when they lie along some of these directions. The projected form leaves out the energy of that canting, which can exceed the whole anisotropy, and reverse its sign.", "The finest k-mesh has 2,304 points. The directions' energies are summed on it by tetrahedra, which have no smearing but converge more slowly with the k-mesh. The density, the spin and orbital moments and the elements' shares have a Gaussian smearing of 0.1 eV. The PAW data and the cutoff, of 528 eV, are the defaults of the DFT code.", "The remaining notes are on the crystal's structure and ground state.", "The magnetic order is undecided, since the lowest states are too close to rank with confidence."]}, "run_times": {"this_property": ["r²SCAN single point (12 atoms, 288 k-points, spin-polarised): 78 s on 4 vCPUs (Intel Xeon).", "NumPy and SciPy, dipolar sum over the spin density: 15 s on 4 vCPUs (Intel Xeon).", "r²SCAN single point with force-theorem magnetic anisotropy, continued from the converged state (12 atoms, 288 k-points, 2,304-point k-mesh for the non-self-consistent bands, spin-polarised): 14 min on 4 vCPUs (Intel Xeon).", "Together these used 63 vCPU-minutes."]}}